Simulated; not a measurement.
{"property": "XPS core-level shifts at a defect", "host": "cubic BN", "formula": "BN", "space_group": "F-43m", "defect": "C on a site of N next to a vacancy of N", "symbol": "C_N–v_N(+2)", "charge": 2, "series": ["Core-level shifts of C in cubic BN", "Core-level shifts of the host's atoms around a guest on a site of N next to a vacancy of N in cubic BN"], "method": "Every value is calculated by DFT, and not measured, in the plane-wave PAW program VASP 6.6.1. The cell has 216 sites, on a lattice from r²SCAN in our DFT code, with one mean-value k-point, a cutoff of 410 eV and the PAW files B_GW, C and N. The start is the lowest state of this charge in an earlier search of many sites, shapes and spins, in r²SCAN and HSE06. Its relaxation is in the meta-GGA r²SCAN, as a closed shell. That state's bonds, charges and core levels are used to choose at most three atoms, within 5.5 Å of the defect. On that structure, r²SCAN, the screened hybrid HSE06 and the GGA PBEsol give each one's binding energy as the difference of two total energies (ΔSCF), without and with a whole core hole. Its electron leaves the cell, the valence electrons relax, and the atoms and the other core electrons are held. The hole has no spin, and there is no spin–orbit coupling. Such an energy holds a constant of the PAW file, so only its shift is given, from a reference in the same supercell. Our own code aligns each cell with the perfect one by its far atoms' core levels, and takes out the potential of a charged defect's images, as Kumagai and Oba's point charges (Phys. Rev. B 89, 195205) in the crystal's calculated static permittivity. Bader charges are from critic2, with the smooth valence density summed in the whole density's basins, so they can differ from all-electron ones. The warm-ups start from neutral atoms' density, which in a charged cell draws a harmless warning from VASP's mixer (BRMIX).", "definitions": "A positive shift is to a higher binding energy. It's that between two peaks of one sample, with one Fermi level, in the limit of few defects. A defect that moves the Fermi level also moves all the peaks together, which isn't counted. A charged defect's own potential is counted, with no screening by free carriers or by a nearby defect of the other sign. The initial-state part is from the Kohn–Sham core level in the ground state, and the screening part is the rest, which is negative where the electrons screen the hole better than at the reference. The final state is the one that an SCF with a closed shell reached, and there are no satellites, widths or intensities. Few atoms lie beside a dilute defect, so a shift doesn't show that its peak could be seen. A small v is a vacancy.", "lab_check": "This method missed its lab check, whose mark was a mean miss of 25%. On 36 shifts of a host's atom with one or two known bonds changed, r²SCAN's mean miss was 0.63 eV, or 56% of the measured shifts' mean size (59% in HSE06 and 52% in PBEsol). Of the 34 that were measured at 0.3 eV or more, it gave 33 the right sign and 1 almost no shift, but it gave the smaller shift of Si–H in silicon the wrong sign. All are lines of O, C, Si, Ge or As, so no metal's line was checked, and none was measured at a lone defect in a bulk crystal. They are of the same bond at a surface, at an interface or in a film, where its strain, screening and charge differ. Our shift was too large in 13 of the 14 where our defect was charged (mostly O–H), and too small in 15 of the 22 where it was neutral. On 6 shifts between two forms of a guest, mostly in heavily doped or implanted samples, r²SCAN's mean miss was 2.55 eV (89%), with every sign right. Most of that miss is from two shifts in SiO₂ between forms of opposite charge, which it made about 2.5 times too large.", "known_error": "In our tests in r²SCAN, a cell about twice as large moved 35 shifts at 16 charged defects by a mean 0.02 eV (1.5% of their mean size) and at most 0.08, and 12 shifts at 6 neutral ones by a mean 0.04 eV (6%) and at most 0.15, at a deep defect in silicon. A cutoff of 600 eV with harder PAW files for the light elements moved 20 shifts by a mean 0.01 eV (0.7%). Like atoms' core levels in the perfect cells differ by up to 0.04 eV, and mostly by under 0.01, so a shift of under 0.1 eV means little. Searching 61 defects again, with three times the random moves, found a lower state at 7 of their 183 stable charges (4%).", "notes": ["In our test on one pair of gas molecules, the frozen core of this PAW file for B made the B 1s shift 7% larger than all-electron ΔSCF's in PySCF."], "lines": [{"line": "C 1s", "atom": "C1", "which": "the defect's own C", "neighbours_in_r²SCAN": "4 B at 1.48 to 1.64 Å", "Bader_charge_in_r²SCAN_e": -2.45, "against": "the line of C_N(-1) in the same crystal", "shift_eV": {"r²SCAN": 2.49, "HSE06": 2.53, "PBEsol": 2.48}, "agreement_between_methods": "The three methods agree on the sign. They span 0.05 eV, or 2% of their mean size.", "parts_in_r²SCAN_eV": {"initial_state": 2.69, "screening": -0.2}, "alignment_and_images_included_in_r²SCAN_eV": 1.44, "reference_sites_in_r²SCAN": [{"neighbours": "4 B at 1.55 Å", "Bader_charge_e": -2.47}]}, {"line": "B 1s", "atom": "B2", "which": "the B whose bonds the defect changes most, or one of several such, which is on or near a site of its own, 1.5 Å from the nearest part of the defect", "neighbours_in_r²SCAN": "1 C at 1.48 Å and 2 N at 1.49 Å", "Bader_charge_in_r²SCAN_e": 2.04, "against": "the line of B in the perfect crystal", "shift_eV": {"r²SCAN": 0.18, "HSE06": 0.29, "PBEsol": 0.15}, "agreement_between_methods": "The three methods agree on the sign. They span 0.14 eV, or 68% of their mean size.", "parts_in_r²SCAN_eV": {"initial_state": 0.52, "screening": -0.34}, "alignment_and_images_included_in_r²SCAN_eV": 0.91, "reference_sites_in_r²SCAN": [{"neighbours": "4 N at 1.56 Å", "Bader_charge_e": 2.19}]}, {"line": "N 1s", "atom": "N11", "which": "of the N at and around the defect, the one with the largest initial-state shift, which is on or near a site of its own, 2.5 Å from the nearest part of the defect", "neighbours_in_r²SCAN": "4 B at 1.47 to 1.64 Å", "Bader_charge_in_r²SCAN_e": -2.19, "against": "the line of N in the perfect crystal", "shift_eV": {"r²SCAN": 1.67, "HSE06": 1.71, "PBEsol": 1.64}, "agreement_between_methods": "The three methods agree on the sign. They span 0.07 eV, or 4% of their mean size.", "parts_in_r²SCAN_eV": {"initial_state": 1.76, "screening": -0.09}, "alignment_and_images_included_in_r²SCAN_eV": 0.82, "reference_sites_in_r²SCAN": [{"neighbours": "4 B at 1.56 Å", "Bader_charge_e": -2.19}]}], "structure_in_r²SCAN": {"shape": "One C lies on a 4-fold site of N, with 4 B at 1.48 to 1.64 Å. A 4-fold site of N is empty, 2.49 Å from the C.", "largest_force_eV_per_Å": 0.03, "triplet_above_the_closed_shell_at_this_structure_and_k_point_eV": 1.99, "nearest_and_most_shifted_atoms": {"columns": "atom, x, y and z (Å from the defect's middle), Bader charge (e), and initial-state shift (eV; B 1s, C 1s and N 1s) from its own site in the perfect crystal, or for one of the defect's own atoms from its reference", "rows": ["C1 -0.881 -0.015 0.881 -2.45 +2.69", "B2 -0.210 1.118 0.210 +2.04 +0.52", "B3 -0.013 -0.880 1.839 +2.12 -0.04", "B4 -1.839 -0.880 0.013 +2.12 -0.04", "B5 -1.827 0.941 1.827 +2.09 +0.37", "B6 1.982 1.123 -1.982 +2.19 +2.11", "B7 1.977 -1.095 0.230 +2.19 +2.01", "B8 -0.230 -1.095 -1.977 +2.19 +2.01", "N9 2.663 0.010 0.907 -2.19 +1.69", "N10 -0.906 0.010 -2.663 -2.19 +1.69", "N11 2.667 0.022 -2.667 -2.19 +1.76", "N12 2.669 -1.774 -0.875 -2.19 +1.72", "N13 0.875 -1.774 -2.669 -2.19 +1.72", "N14 2.669 1.807 -0.885 -2.19 +1.72", "N15 0.885 1.807 -2.669 -2.19 +1.72", "N16 -0.920 -1.808 -0.905 -2.20 +1.39"]}, "references": {"C_N(-1)": "One C lies on a 4-fold site of N, with 4 B at 1.55 Å."}, "primitive_cell_Å": ["1.8049 -1.8049 0.0000", "-1.8049 0.0000 -1.8049", "1.8049 1.8049 0.0000"], "supercell_matrix": [[-3, 0, 3], [-3, 0, -3], [-3, -6, -3]], "nearest_image_Å": 10.8}, "run_times": ["r²SCAN relaxation in VASP, with core levels and a triplet's single point, 2 runs (215 to 216 atoms): 318 to 361 s each on 16 vCPUs (AMD EPYC).", "r²SCAN relaxation of the perfect cell in VASP, with core levels (216 atoms): 154 s on 16 vCPUs (AMD EPYC).", "r²SCAN single point in VASP, and its Bader charges in critic2, 3 runs (215 to 216 atoms): 117 to 168 s each on 16 vCPUs (AMD EPYC, Intel Xeon).", "r²SCAN single points without a core hole and with each, in VASP, from a semilocal warm-up, 4 runs (215 to 216 atoms): 161 to 410 s each on 16 vCPUs (AMD EPYC).", "HSE06 single point without a core hole, in VASP, from a semilocal warm-up, 3 runs (215 to 216 atoms): 381 to 783 s each on 16 vCPUs (Intel Xeon).", "HSE06 single point with a core hole, in VASP, from a semilocal warm-up, 6 runs (215 to 216 atoms): 319 to 566 s each on 16 vCPUs (AMD EPYC, Intel Xeon).", "PBEsol single points without a core hole and with each, in VASP, from a semilocal warm-up, 4 runs (215 to 216 atoms): 101 to 269 s each on 16 vCPUs (AMD EPYC, Intel Xeon).", "PBEsol single point without a core hole, in VASP, from a semilocal warm-up (216 atoms): 150 s on 16 vCPUs (AMD EPYC)."]}